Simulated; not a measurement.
{"formula": "SrSiO3", "space_group": "C2/c", "property": "a calculation that gave no result", "of": {"calculation": "a search for hops corrected by DFT", "settings": {"ion": "Sr", "by": "interstitial", "directions": 3}}, "method": {"name": "a search for hops corrected by DFT, for the crystal as relaxed in r²SCAN", "program": "UPET 0.3.1, and the DFT code"}, "notes": ["The remaining notes are on the crystal's structure and ground state.", "The gap in r²SCAN is typically 20 to 30% too narrow, by our tests."], "structure": {"cell": {"a": 12.346, "b": 7.152, "c": 10.892, "beta": 111.61}, "sites": [["Sr", "4c", 0.25, 0.25, 0], ["Sr", "8f", 0.0869, 0.2404, 0.4991], ["Si", "4e", 0, 0.8316, 0.25], ["Si", "8f", 0.1239, 0.4579, 0.2463], ["O", "4e", 0, 0.3686, 0.25], ["O", "8f", 0.0472, 0.0654, 0.8892], ["O", "8f", 0.1067, 0.3105, 0.7482], ["O", "8f", 0.127, 0.4079, 0.105], ["O", "8f", 0.2224, 0.4059, 0.3846]], "relaxed_in": "r²SCAN", "starting_structure": "a measured one from the Crystallography Open Database"}, "ground_state": {"method": "r²SCAN", "program": "dft", "energy_above_hull_meV_per_atom": 0, "magnetic_order": "none"}, "notes_on_the_results": {"notes": ["No barrier is given for interstitial Sr in all three directions, since one candidate hop's saddle wasn't reached or wasn't sought, and the learned potential's rough energy halfway along it leaves open that this hop gives a lower path. The search ran in the learned potential PET-MAD, in a supercell of 90 atoms that repeats every 10.9 Å, with the crystal's lattice held. The interstitial is made by adding Sr²⁺, against a uniform background charge. As the potential relaxes it, without DFT, the interstitial is at (0.17, 0.08, 0.25), with 9 O at 2.57 to 2.91 Å and 3 Si at 2.83 Å. Energies are counted from the interstitial's lowest form, and the potential's values, with the same correction for the cell's size, are in brackets. Those values, all of the potential's other figures below and the lengths of the hops come from structures that the potential relaxed and DFT didn't. The hops calculated in r²SCAN are one in which 2 atoms move together, by 3.43 and 3.43 Å, with its saddle at 1.57 eV (1.50); one in which 2 atoms move together, by 3.51 and 3.51 Å, at 1.80 eV (1.73); one in which 2 atoms move together, by 3.51 and 3.47 Å, at 1.94 eV (1.85). The potential's own energies, on structures that it relaxed and DFT didn't, give 1.85 eV. Taken as they stand, DFT's give a path in all three directions at 1.94 eV, which includes −0.19 eV for the cell's size, from structures that the potential relaxed and DFT didn't. That figure fails a check, so it may be far off, and doesn't count as a value. In the supercell the potential has 2.01 eV for the saddle that limits its own easiest path, and on the same structures, with no atom moved, a second potential, PET-OMat, has 1.87 eV."]}, "run_times": {"this_calculation": ["The learned potential PET-MAD, relaxations and nudged elastic bands for an interstitial's hops, then single points of the smaller cell in PET-OMat (91 atoms, at least 17 paths, minima and saddles relaxed again with 271 atoms): 2.1 h on 16 vCPUs (AMD EPYC).", "The learned potential PET-MAD, finite-difference Hessian to precondition DFT's steps, 4 runs (91 atoms): 71 to 89 s each on 4 vCPUs (Intel Xeon), summing to 5.6 min.", "r²SCAN single point, 8 runs (91 atoms, 1 k-point, charged cell): 20 to 28 s each on 4 vCPUs (AMD EPYC), summing to 3.2 min.", "Together these used 34 vCPU-hours."]}}